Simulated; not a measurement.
{"formula": "Sc3Rh4Zn", "space_group": "R-3m", "property": "surface energy and work function", "of": {"face": "(1 1 -2 0)", "termination": "Sc3Rh4Zn, with Sc3Rh4Zn at 2.23 Å beneath it as cut"}, "method": {"name": "r²SCAN on a slab", "program": "dft", "known_error": "In our r²SCAN tests, work functions were 0.2 eV too low on average and up to 0.7 (37 faces of 16 crystals), and five elements' mean surface energies within 21% of measurement; compounds' are untested."}, "notes": ["The surface stress is rough: in our test on one face of a metal, it went from 0.8 to 1.9 N/m with the mesh and the thickness.", "The cut breaks 21.4 Sc–Rh (2.69 to 2.77 Å), 10.7 Rh–Rh (3.13 to 3.17 Å), 7.1 Rh–Zn (2.74 Å), 7.1 Sc–Sc (3.22 Å) and 7.1 Sc–Zn (3.08 Å) bonds per nm², for the two new faces together.", "The slab is bare and stoichiometric. A learned potential (PET-OMat) chose its cut and starting positions, from which r²SCAN relaxed it. A reconstruction may have been missed, and no other thickness was tried."], "values": {"surface_energy_J_per_m2": 1.84, "work_function_eV": 4.1, "tensile_surface_stress_averaged_over_directions_N_per_m": 2.3, "outer_atoms_move_out_from_slab_middle_A": {"Sc": 0.04, "Rh": -0.14, "Zn": -0.01}}, "structure": {"cell": {"a": 4.459, "c": 21.781}, "sites": [["Sc", "3a", 0, 0, 0], ["Sc", "6c", 0, 0, 0.2443], ["Rh", "6c", 0, 0, 0.1241], ["Rh", "6c", 0, 0, 0.3758], ["Zn", "3b", 0, 0, 0.5]], "relaxed_in": "r²SCAN", "starting_structure": "a calculated one from the Alexandria database", "slab": {"atoms": 40, "thickness_A": 11.1, "surface_cell": {"a": 7.7, "b": 7.72, "gamma": 109.5}}}, "ground_state": {"method": "r²SCAN", "program": "dft", "energy_above_hull_meV_per_atom": 5, "magnetic_order": "none"}, "run_times": {"this_property": ["The learned potential PET-OMat, first guess at the structure, which DFT may not use (8 atoms): 7 s on 4 vCPUs (AMD EPYC).", "The learned potential PET-OMat, screening and relaxations of candidate slabs, 3 runs (at most 112 atoms): from 38 s (1 face) to 1.9 min (15 faces) on 16 vCPUs, summing to 3.3 min.", "r²SCAN relaxation in a fixed cell, 5 runs (cell with vacuum): from 15 s (16 atoms, 81 k-points, 5 steps) to 89 s (24 atoms, 45 k-points, 4 steps) on 16 vCPUs, summing to 3.8 min.", "r²SCAN single point, 9 runs: from 10 s (16 atoms, 169 k-points, cell with vacuum) to 2.4 min (24 atoms, 104 k-points, cell with vacuum) on 16 vCPUs, summing to 7.7 min.", "r²SCAN single point (8 atoms, 1,521 k-points): 1.8 min on 4 vCPUs (Intel Xeon).", "Together these used 4.1 vCPU-hours.", "These runs were for 5 cuts of its faces together."]}}